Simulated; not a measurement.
{"material": "A monolayer of Ga₂S₃, of α-In₂Se₃'s type, at +4% biaxial strain", "series": ["A monolayer of Ga₂S₃: the biaxial strain changes"], "method": "Plane-wave PAW DFT in VASP, with static nuclei and a dipole correction, for a free-standing layer. It's relaxed in r²SCAN+rVV10 at 600 eV and 9×9 k-points, and everything is relaxed again in each of r²SCAN, PBEsol and LDA. The strain is from each method's own relaxed lattice (positive is tensile), and is held. No larger cell was tried, so an antipolar or other form could lie lower. HSE06 gives single points on the r²SCAN+rVV10 structures, at 350 eV and 9×9 k-points. Levels are generalised Kohn–Sham ones, on the mesh and the lines of symmetry, or for HSE06 on its mesh and at the main method's edges and valleys. Spin–orbit coupling is left out unless it's named, and starts with spin were tried in r²SCAN+rVV10. The layer's type of structure is assumed, and it may never have been made in that form. The polar form is tested by shaking it and relaxing it again without symmetry, in one cell. A reversal is the same in every cell, on the polar form's lattice. Its path is a climbing-image elastic band without symmetry, by way of the lowest of several forms that lie midway between the polarities. Any other of those that lies under that band's top gets a band too, and the lowest top, to within 1%, is the barrier. It's tested for a lower way beside it, by its curvatures or, if it's a midway form, by a shake. HSE06's barrier is the summit of a curve through its energies and slopes at every point of r²SCAN+rVV10's path, and not its own saddle's. Real layers switch by nuclei and moving walls, so the barrier gives no coercive field or Curie temperature. The FFT grids are set by hand, so that compared runs share them, and VASP warns wherever one is under its accurate size.", "definitions": "The cell is hexagonal, with 5 atoms. In the polar form the planes are stacked as AbBcA from the bottom, so that the lower metal is fourfold and the upper one sixfold, and reversal swaps those. The polar shift is the middle anion's height over the metals' mean. A metal counts as sixfold if its second distance to that anion is under 1.38 times its first, unless both metals' are over 1.3 times and they have slid over 0.3 of the lattice constant from the stacking AbCaB. The potential's step is the electrostatic potential in the vacuum above less that below, and so is positive where the dipole points up. An electron's vacuum level is that much higher below than above. The polarisation is the dipole per area, which is ε₀ times the step. The barrier is the top of the path over the polar form, with that form's lattice held.", "known_errors": ["Against measurements, r²SCAN+rVV10's mean absolute error, as a share of their mean, is 0.4% for lattice constants (16 values; 8% in changes between like cases, with 15 of 16 the right way; mark met); 21% for polar displacements in the types of NbOI₂ and CuInP₂S₆ (8 values, mostly too low; 33% in changes between like cases, with 5 of 5 the right way; mark missed); 5% for the metals' pairing in NbOI₂'s type (3 values, mostly too high; 16% in changes between like cases, with 3 of 3 the right way; mark met); and it's right on whether one cell is polar, antipolar or centred for 17 of 17 compounds (mark met). The marks are our own, and were set beforehand. Nearly all those measurements are of bulk crystals, and some at room temperature. They don't include the lattices of SnS, SnSe, GeS or GeSe, on which the methods differ far more.", "Polarisations and barriers weren't checked against measurements. In an early sample of these monolayers, r²SCAN+rVV10's barriers differ from the RPA's by 4.6% (4 cases, mostly above, and 8% at worst). A barrier depends steeply on the lattice. Repeats with other shakes and four times the search found no lower form, and moved the relaxed barriers by up to 0.2 meV a cell in SnS, GeSe and In₂Se₃, and 2.5 meV (0.9%) in CuInP₂S₆.", "In an early sample, Quantum ESPRESSO differs from VASP by 0.1% (2 cases, mostly below, and 0.8% at worst) in the polarisation, and 3.0% (2 cases, and 47% at worst) in the barrier. Each such percentage is the sum of the differences' sizes over the sum of the values'. A later case can differ by more than the sample's worst.", "Band edges and gaps weren't checked against measurements. These methods' gaps, HSE06's included, are usually under a free layer's quasiparticle gap."], "verdict": {"r²SCAN+rVV10": "The polar form is a local minimum.", "r²SCAN": "The polar form is a local minimum.", "PBEsol": "The polar form is a local minimum.", "LDA": "The polar form is a local minimum.", "methods_agree_on_whether_it_has_a_stable_polar_form": "yes", "lower_forms": "Another form, listed below or met on the path of reversal, lies under it by at least 14 meV a cell in r²SCAN."}, "form_relaxed_from_a_polar_start": {"r²SCAN+rVV10": {"lattice_A": [3.737], "thickness_A": 5.77, "polar_shift_A": 0.339}, "r²SCAN": {"lattice_A": [3.752], "thickness_A": 5.76, "polar_shift_A": 0.339}, "PBEsol": {"lattice_A": [3.73], "thickness_A": 5.77, "polar_shift_A": 0.354}, "LDA": {"lattice_A": [3.697], "thickness_A": 5.73, "polar_shift_A": 0.354}, "r²SCAN+rVV10_bonds_A": ["Ga: 1 S at 2.20, 3 S at 2.37", "Ga: 3 S at 2.41, 3 S at 2.64"], "tension_along_x_and_y_N_per_m": {"r²SCAN+rVV10": [5.42, 5.42], "r²SCAN": [5.33, 5.33], "PBEsol": [4.96, 4.96], "LDA": [5.22, 5.22]}, "polarisation_pC_per_m": {"r²SCAN+rVV10": -12.96, "r²SCAN": -12.7, "PBEsol": -12.07, "LDA": -12.48, "HSE06": -13.51}, "potential's_step_V": {"r²SCAN+rVV10": -1.463, "r²SCAN": -1.434, "PBEsol": -1.363, "LDA": -1.41, "HSE06": -1.526}, "gap_eV": {"r²SCAN+rVV10": 1.847, "r²SCAN": 1.81, "PBEsol": 1.377, "PBEsol with spin–orbit coupling": 1.376, "LDA": 1.368, "HSE06": 2.347}, "valence_and_conduction_edges_against_the_vacuum_above_eV": {"r²SCAN+rVV10": [-7.361, -5.514], "r²SCAN": [-7.348, -5.537], "PBEsol": [-7.001, -5.624], "PBEsol with spin–orbit coupling": [-7.0, -5.624], "LDA": [-7.161, -5.793], "HSE06": [-7.705, -5.358]}, "their_places": {"r²SCAN+rVV10": ["0.40 of the way from Γ to M", "Γ"], "PBEsol with spin–orbit coupling": ["0.40 of the way from Γ to M", "Γ"], "HSE06": ["0.36 of the way from Γ to M", "Γ"]}}, "other_forms'_energies_on_that_lattice_meV_per_cell": {"with sixfold metals and the middle anion centred (AbCaB)": {"r²SCAN+rVV10": 628.8, "r²SCAN": 683.48, "PBEsol": 521.28, "LDA": 504.17, "HSE06": 691.5}, "with both metals fourfold": {"r²SCAN+rVV10": 9.77, "r²SCAN": -13.82, "PBEsol": 61.66, "LDA": 76.74}, "polar, but stacked as AbBaC": {"r²SCAN+rVV10": 3.25, "r²SCAN": 3.21, "PBEsol": 3.44, "LDA": 3.99}}, "reversal_with_the_lattice_held": {"barrier_meV_per_cell": {"r²SCAN+rVV10": 22.39, "r²SCAN": 14.71, "PBEsol": 62.3, "LDA": 76.85, "HSE06": 11.42}, "deeper_well": "In r²SCAN and HSE06 this path passes through a deeper well, out of which the climb is greater than the barrier.", "methods_agree_that_the_top_is_above_the_polar_form": "yes", "route": {"r²SCAN+rVV10": "By the form with both metals fourfold, with a top on each side of that.", "r²SCAN": "By the form with both metals fourfold, with a top on each side of that.", "PBEsol": "By the form with both metals fourfold, with a top on each side of that.", "LDA": "By the form with both metals fourfold, which is its top to within 0.5 meV."}, "r²SCAN+rVV10_path": {"note": "The second half is the first one's image.", "distance_over_all_atoms_A": [0.0, 0.31, 0.62, 0.95, 1.28, 1.59, 1.96, 2.22], "energy_meV_per_cell": [0.0, 5.4, 15.8, 22.4, 20.2, 14.8, 11.1, 9.8], "HSE06_energy_meV_per_cell": [0.0, 4.4, 10.3, 10.2, 2.3, -5.7, -9.3, -10.2], "polar_shift_A": [0.34, 0.33, 0.3, 0.24, 0.18, 0.12, 0.05, 0.0], "potential's_step_V": [-1.46, -1.41, -1.25, -0.99, -0.71, -0.47, -0.21, 0.0], "bonds_at_the_top_A": ["Ga: 1 S at 2.19, 2 S at 2.36, 1 S at 2.38", "Ga: 1 S at 2.34, 1 S at 2.38, 2 S at 2.41, 1 S at 2.96, 1 S at 2.97"], "largest_force_left_at_the_top_eV_per_A": 0.019}}, "r²SCAN+rVV10_structure_relaxed_from_a_polar_start": {"cell_A": [[3.2361, -1.8683, 0.0], [3.2361, 1.8683, 0.0], [0.0, 0.0, 20.0]], "fractional_positions": {"S": "0.0000 0.0000 0.3559; 0.3333 0.3333 0.5145; 0.0000 0.0000 0.6442", "Ga": "0.3333 0.3333 0.4047; 0.6667 0.6667 0.5903"}}, "run_times": ["r²SCAN+rVV10 relaxation in VASP, 5 runs (5 atoms): 163 to 926 s each on 8 vCPUs (AMD EPYC, Intel Xeon).", "r²SCAN+rVV10 single point and bands in VASP (5 atoms): 173 s on 16 vCPUs (Intel Xeon).", "r²SCAN+rVV10 relaxation in VASP, 6 runs (5 atoms): 304 to 1,645 s each on 16 vCPUs (AMD EPYC).", "r²SCAN+rVV10 elastic band in VASP (5 atoms): 2,401 s on 32 vCPUs (AMD EPYC).", "r²SCAN relaxation in VASP, 4 runs (5 atoms): 118 to 320 s each on 8 vCPUs (AMD EPYC, Intel Xeon).", "r²SCAN single point and bands in VASP (5 atoms): 149 s on 16 vCPUs (AMD EPYC).", "r²SCAN relaxation in VASP, 6 runs (5 atoms): 185 to 1,402 s each on 16 vCPUs (AMD EPYC).", "r²SCAN elastic band in VASP (5 atoms): 1,850 s on 32 vCPUs (AMD EPYC).", "PBEsol relaxation in VASP, 10 runs (5 atoms): 49 to 443 s each on 8 vCPUs (AMD EPYC, Intel Xeon).", "PBEsol single point and bands in VASP (5 atoms): 62 s on 8 vCPUs (AMD EPYC).", "PBEsol single point and bands with spin–orbit coupling in VASP (5 atoms): 212 s on 16 vCPUs (AMD EPYC).", "PBEsol elastic band in VASP (5 atoms): 952 s on 32 vCPUs (AMD EPYC).", "LDA relaxation in VASP, 9 runs (5 atoms): 65 to 623 s each on 8 vCPUs (AMD EPYC, Intel Xeon).", "LDA single point and bands in VASP (5 atoms): 71 s on 8 vCPUs (Intel Xeon).", "LDA elastic band in VASP (5 atoms): 581 s on 32 vCPUs (AMD EPYC).", "HSE06 single point in VASP, 10 runs (5 atoms): 295 to 2,165 s each on 32 vCPUs (AMD EPYC, Intel Xeon).", "r²SCAN+rVV10 single points with spin in VASP (5 atoms): 2,230 s on 16 vCPUs (AMD EPYC).", "r²SCAN+rVV10 single points with spin in VASP (5 atoms): 511 s on 8 vCPUs (AMD EPYC)."]}